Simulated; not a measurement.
{"property": "core-level binding energies and their shifts (XPS)", "surface": "bare TiN(100)", "species": "Cl2 (chlorine), after a reaction on the surface. It is split into 2 × Cl (bonded to the surface's Ti). Within the adsorbate 1 Cl–Cl bond opened.", "structure_from": "r²SCAN+rVV10 in our DFT code relaxed it, after a search with a learned potential. That search was for the whole adsorbate and met this product on the way, so other products may lie lower, and the barrier to it wasn't calculated. In that functional it lies at -5.63 eV from the clean slab and the free adsorbate.", "series": ["Core levels of the products of the adsorption of the halogens on bare TiN(100), changing the halogen", "Core levels of the products of the adsorption of chlorinating gases on bare TiN(100), changing the gas", "Core levels of the products of the adsorption of Cl2 on the metals, nitrides and oxides that meet in selective deposition, changing the surface"], "slab": "The slab was cut from the bulk crystal, with 4 atomic layers. The lowest 2 are held at the bulk's places. Here its cell has 52 Ti, 52 N and 2 Cl in all, on 1.16 nm², which makes 0.86 of the added species per nm².", "definition": "A binding energy is the energy that takes one electron out of that atom's core shell, with the other electrons relaxed and the nuclei held, as in the main line of an X-ray photoelectron spectrum (XPS). It counts from the Fermi level. For a shift from a gas, the clean face's work function is added. A shift is this line less the other, so that a positive one is a higher binding energy. Its initial-state part is the change in the depth of the shell's Kohn–Sham level without a hole, and its final-state part is the rest, which is negative where the hole is better screened. Satellites, multiplets and vibrations are left out.", "method": "Plane-wave PAW DFT in VASP 6.6.1, in r²SCAN, RPBE and PBEsol, all on that one structure, with a cutoff of 450 eV, real-space projectors, Gaussian smearing of 0.15 eV, a Γ-centred 3×3 mesh, and the Coulomb kernel cut off across the vacuum. The PAW files are Ti_sv, N_GW and Cl_GW. Each energy is the difference of two self-consistent total energies, with and without the hole (ΔSCF). The hole is spherical and has no spin, and the rest of the core is frozen. The runs have no spin. The electron goes to the Fermi level. Our own classical correction, for a charge and its mirror image with the calculated dipole, takes out the repulsion of the hole's periodic images. Charges are Bader's, from critic2, and count the hole's own. They're only a rough guide to a shift, since a hole makes its atom's basin swell, and the border between two atoms of one element moves easily. So a species' gain of Bader electrons overstates what the hole draws from the slab, most of all where its atom is bonded to the surface. A bond here is a distance within about 0.4 Å of the sum of two covalent radii.", "scale": "The calculation gives only differences, so each functional is made to match one measured line of each element, which no shift depends on: Cl 2p3/2 at 207.39 eV in HCl gas (as given by Beach, 1985); Ti 2p3/2 at 453.8 eV from the Fermi level in titanium (as given by the X-Ray Data Booklet); N 1s at 405.52 eV in NH3 gas (as given by Jana and Herbert, 2023).", "known_errors": "Our lab check was on faces of metals, clean and with atoms or small molecules. r²SCAN missed 19 measured shifts of the substrate's own top atoms by 0.07 eV on average, or 20% of their mean size (RPBE by 0.06 eV and PBEsol by 0.06 eV), and by 0.1 at most, and had the right sign in 15 of the 15 of 0.2 eV or more. It missed 34 binding energies by 0.20 eV on average, or 0.05% (RPBE by 0.26 eV and PBEsol by 0.27 eV), and by 0.7 at most. In a change of those from one species or surface to another it missed by 0.29 eV, or 23% of the changes' mean size. That met our own marks. It had no case like this one, with such a species on this sort of substrate, so these values' errors may be larger. The scale of Ti is set in a metallic crystal, and carries over to other materials less well. On such scales r²SCAN's binding energies of gases were off from measurements by -0.1 to +0.1 eV for Sn, -1.2 to -0.3 eV for Ti, -1.1 to -0.3 eV for Cr, +0.3 to +0.4 eV for Fe and +0.2 to +0.9 eV for Co (at most 0.3%), and no other element was tested. A distance between such a line and another element's has that error too, and shifts between like compounds should be surer. On the molecules by which we chose the PAW files, r²SCAN's shifts differed on average from those of all-electron PySCF, whose whole core relaxes, by 0.09 eV for Cl (3%; 7 molecules; 0.03 eV in the final-state part alone), 0.09 eV for Ti (3%; 3 molecules; 0.10 eV in the final-state part alone) and 0.04 eV for N (1%; 8 molecules; 0.02 eV in the final-state part alone). In tests on Al, Cu or Ru, a line moved by 0.02 eV on average and 0.07 at most with the holes twice as far apart, at the same coverage (6 holes, in PBEsol); by 0.01 eV on average and 0.02 at most with a finer k-mesh (6 holes, in PBEsol); by 0.04 eV on average and 0.14 at most with a cutoff of 600 eV and exact projectors (6 holes, in r²SCAN). At the top of a tall species the holes' distance moved one by 0.11 eV. No thicker slab of a metal was tested. No shift of a surface species from a free molecule was checked against measurements, and such a one also has the error of the face's vacuum level. The lines are for this coverage, and include the field of the species in the other cells. In three PBEsol tests outside metals, a quarter of the coverage moved a line by 0.14 to 0.37 eV, or 14 to 27% of the species' change to the vacuum level. A line also depends on its structure: bonds 0.02 Å shorter moved one molecule's Hf 4f by 0.22 eV.", "substrate": {"about": "Its own lines are of a hole in a supercell of 128 atoms of the bulk crystal, at the slab's calculated lattice. The scales' crystals have lattices of their own, so even a pure metal's line can differ a little from the one that sets its scale.", "binding_energy_eV": {"Ti 2p3/2": {"r²SCAN": 454.73, "RPBE": 454.75, "PBEsol": 454.76}, "N 1s": {"r²SCAN": 397.22, "RPBE": 397.22, "PBEsol": 397.43}}, "clean_face's_work_function_eV": {"r²SCAN": 2.71, "RPBE": 2.63, "PBEsol": 2.91}, "work_function_with_the_species_in_r²SCAN_eV": 4.31}, "lines": [{"line": "Cl 2p3/2", "atom": "Cl1", "which_is": "Cl, bonded to Ti of the surface", "atoms_like_it_with_itself": 2, "bond_lengths_ang": {"surface Ti": [2.31]}, "height_over_the_clean_face's_outermost_heavy_atom_ang": 2.4, "binding_energy_eV": {"r²SCAN": 198.0, "RPBE": 197.99, "PBEsol": 197.96}, "shifts": [{"from": "free Cl2's Cl bonded to Cl", "eV": {"r²SCAN": -7.21, "RPBE": -7.22, "PBEsol": -7.05}, "initial-state_part_in_r²SCAN_eV": -4.21, "final-state_part_in_r²SCAN_eV": -3.0}], "in_r²SCAN": {"bader_charge_without_and_with_the_hole_e": [-0.67, 0.0], "species'_gain_of_bader_electrons_with_the_hole": 0.39, "correction_for_the_hole's_images_already_included_eV": -0.06}}, {"line": "Ti 2p3/2", "atom": "Ti2", "which_is": "surface Ti bonded to 5 N, and to Cl of the species", "atoms_like_it_with_itself": 2, "bond_lengths_ang": {"N": [2.13, 2.13, 2.13, 2.13, 2.21], "species Cl": [2.31]}, "height_over_the_clean_face's_outermost_heavy_atom_ang": 0.1, "binding_energy_eV": {"r²SCAN": 455.35, "RPBE": 455.28, "PBEsol": 455.27}, "shifts": [{"from": "the substrate's own line", "eV": {"r²SCAN": 0.62, "RPBE": 0.52, "PBEsol": 0.51}, "initial-state_part_in_r²SCAN_eV": 0.69, "final-state_part_in_r²SCAN_eV": -0.07}], "in_r²SCAN": {"bader_charge_without_and_with_the_hole_e": [1.95, 1.57], "correction_for_the_hole's_images_already_included_eV": 0.0}}], "agreement_of_the_functionals": {"shifts_whose_sign_they_agree_on": 2, "shifts_whose_sign_they_disagree_on": 0, "their_mean_span": "0.14 eV, or 4% of the shifts' mean size"}, "clean_face's_top_atoms'_binding_energies_in_r²SCAN_eV": ["Ti bonded to 5 N, 0.2 Å deep: 454.80", "Ti bonded to 6 N, 2.2 Å deep: 454.55"], "structure": {"about": "In Å, with z along the outward normal. The atoms with lines are numbered, and the rest of the species and the slab's nearest atoms follow.", "cell_ang": [[10.77, 0.0, 0.0], [0.0, 10.77, 0.0], [0.0, 0.0, 19.0]], "atoms": ["Cl1 0.00 0.00 0.00", "Ti2 -0.01 0.01 -2.31", "Cl -0.84 4.17 0.00", "N -2.09 -0.40 -2.46", "N -0.42 2.08 -2.49", "N 0.41 -2.07 -2.46", "N 2.08 0.43 -2.46", "N -0.01 0.02 -4.52", "Ti -0.84 4.16 -2.31", "Ti -1.66 -2.46 -2.56", "Ti 2.47 -1.64 -2.56", "Ti -2.49 1.67 -2.55", "Ti 1.64 2.50 -2.55", "Ti -2.05 -0.39 -4.57", "Ti 2.03 0.42 -4.57", "Ti 0.40 -2.04 -4.57", "Ti -0.42 2.08 -4.56", "N -1.25 -4.53 -2.46", "N -2.92 3.74 -2.46", "N 1.25 4.57 -2.46"]}, "run_times": ["the ground state of a slab in VASP, in PBEsol and then RPBE and then r²SCAN (106 atoms): 2,409 s on 16 vCPUs (AMD EPYC).", "a core hole of a slab in VASP, in PBEsol and then RPBE and then r²SCAN, 2 runs (106 atoms): 3,196 to 4,295 s each on 16 vCPUs (AMD EPYC)."]}